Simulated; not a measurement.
{"formula": "Sr3Ag2Fe2O5S2", "space_group": "I4/mmm", "property": "orbital make-up of the electronic states", "method": {"name": "r²SCAN, with Löwdin's projections of the states", "program": "our DFT code", "known_error": "In our tests on 61 crystals, our DFT code and VASP agreed within 0.05 eV on a centre and 1 point on a share nine times in ten, but another choice of orbitals often changes a share by 10 to 60% of itself, and typically moves a centre by 0.1 eV, or by 0.3 for an early metal's d and 0.7 for a metal's p."}, "notes": ["Our DFT code projects the states on free atoms' orbitals, made orthogonal by Löwdin's method, and our own script averages over energy, so counts and shares are approximate.", "A shell's centre is the mean energy of the middle 80% of its filled states, over all its element's atoms, and its marks are the means around their 10% and 90% points. Its count includes its share of the bonds, so a formally empty shell has one too.", "What a shell has below the lowest energy that is counted, as in the 2s bands of N, O and F, is left out, so its count can be short.", "Energies are from the valence-band top, and states are counted down to −12 eV. A shell may have gaps between its marks, so its centre is a mean and needn't be a level. Weight in a distant band can pull a mark far out, and the centre too.", "The shares of the highest filled and the lowest empty state are means over any states that are degenerate with them. Those within 0.3 eV can differ, since a flatter band nearby can outweigh that state.", "The rest of the states lies in shells that aren't named, such as most elements' outer s, or in no orbital, as between the atoms. Most metals' empty p shells aren't projected on, so their neighbours' counts and shares take in part of that weight.", "The empty d shell of Sr is projected on for the shares, and not for the counts.", "The d shell of Sr is wide enough to take in part of the neighbours' states, so its weight in the filled states can be too high.", "The remaining notes are on the crystal's structure and ground state.", "r²SCAN can choose the wrong magnetic order, or give one to a crystal that really has none."], "caution": "The crystal's structure or ground state is in some doubt; see the notes after the results.", "values": {"filled_shells": {"Ag 4d": {"electrons_per_atom": 9.8, "centre_eV": -3.6, "lower_mark_eV": -4.9, "upper_mark_eV": -1.6}, "Fe 3d": {"electrons_per_atom": 5.8, "centre_eV": -4.06, "lower_mark_eV": -5.8, "upper_mark_eV": -1.0}, "O 2p": {"electrons_per_atom": 5.2, "centre_eV": -2.96, "lower_mark_eV": -5.6, "upper_mark_eV": -1.2}, "S 3p": {"electrons_per_atom": 5.1, "centre_eV": -2.29, "lower_mark_eV": -4.7, "upper_mark_eV": -0.5}}, "shares_within_0.3_eV_of_the_valence_band_top_percent": {"S 3p": 32, "O 2p": 32, "Fe 3d": 21, "Ag 4d": 9, "Sr 4d": 2, "the rest": 3}, "shares_within_0.3_eV_of_the_conduction_band_bottom_percent": {"Fe 3d": 83, "O 2p": 12, "Sr 4d": 2, "the rest": 3}, "shares_of_the_highest_filled_state_percent": {"O 2p": 58, "Fe 3d": 37, "S 3p": 1, "the rest": 3}, "shares_of_the_lowest_empty_state_percent": {"Fe 3d": 88, "O 2p": 8, "Sr 4d": 2, "the rest": 1}}, "structure": {"cell": {"a": 3.954, "c": 27.646}, "sites": [["Ag", "4d", 0, 0.5, 0.25], ["Sr", "2a", 0, 0, 0], ["Sr", "4e", 0, 0, 0.1339], ["Fe", "4e", 0, 0, 0.4325], ["O", "2b", 0, 0, 0.5], ["O", "8g", 0, 0.5, 0.0766], ["S", "4e", 0, 0, 0.3157]], "relaxed_in": "r²SCAN", "starting_structure": "a calculated one from the Alexandria database"}, "ground_state": {"method": "r²SCAN", "program": "our DFT code", "energy_above_hull_meV_per_atom": 27, "magnetic_order": "antiferromagnetic"}, "notes_on_the_results": {"notes": ["The remaining notes are on the crystal's structure and ground state.", "Without a U, the gap in r²SCAN of a compound with moments on an open d shell can be several times too narrow."]}, "run_times": {"this_property": ["Our DFT code, r²SCAN single point with density of states, 2 runs (28 atoms, 5×5×5 k-mesh, 10×10×10 k-mesh for the density of states, spin-polarised): 3.0 to 3.1 min each on 16 vCPUs (AMD EPYC).", "Of these, the runs added for the analysis of the shells (methods run: r²SCAN) used 48 vCPU-minutes.", "Of these, the runs added for the analysis of the band edges (methods run: r²SCAN) used 50 vCPU-minutes.", "A calculation may also rest on runs that weren't added for it."]}}